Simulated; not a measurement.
{"formula": "Sr3P14", "space_group": "P2_1/c", "property": "surface energy and band edges", "of": {"face": "(0 1 1)", "termination": "half a plane of P, with half a plane of P at 1.05 Å, Sr at 1.41 Å, P at 1.55 Å, half a plane of P at 2.07 Å and 2 P at 2.50 Å beneath it as cut"}, "method": {"name": "r²SCAN on a slab", "program": "dft"}, "notes": ["The cut isn't flat, but goes round some atoms.", "The cut breaks 9.7 Sr–P (3.16 to 3.36 Å) bonds per nm², for the two new faces together.", "The slab is bare and stoichiometric. A learned potential (PET-OMat) chose its cut and starting positions, from which r²SCAN relaxed it, with its middle held.", "The remaining notes are on the crystal's structure and ground state.", "The gap in r²SCAN is typically 20 to 30% too narrow, by our tests."], "caution": "Some of these results are doubtful; see the notes after them.", "values": {"surface_energy_J_per_m2": null, "ionisation_energy_eV": null, "electron_affinity_eV": null}, "structure": {"cell": {"a": 6.386, "b": 12.804, "c": 11.782, "beta": 122.72}, "sites": [["Sr", "2a", 0, 0, 0], ["Sr", "4e", 0.1954, 0.1578, 0.3872], ["P", "4e", 0.0273, 0.1472, 0.6461], ["P", "4e", 0.2454, 0.2273, 0.1376], ["P", "4e", 0.2526, 0.0021, 0.684], ["P", "4e", 0.2792, 0.0822, 0.859], ["P", "4e", 0.3796, 0.7079, 0.7287], ["P", "4e", 0.3888, 0.6758, 0.5485], ["P", "4e", 0.4266, 0.5516, 0.8186]], "relaxed_in": "r²SCAN", "starting_structure": "a calculated one from the Materials Project", "slab": {"atoms": 102, "thickness_A": 23.5, "surface_cell": {"a": 6.39, "b": 16.19, "gamma": 89.9}}}, "ground_state": {"method": "r²SCAN", "program": "dft", "energy_above_hull_meV_per_atom": 3, "magnetic_order": "none"}, "notes_on_the_results": {"notes": ["More than 3.5 Å below the face, neighbouring atoms move 0.5 Å against each other as the slab relaxes, so it may no longer be a piece of this crystal. So its figures are unreliable, and none is given as a value."], "on_the_method": {"known_error": "None applies, since it gives no value."}}, "run_times": {"this_property": ["The learned potential PET-OMat, first guess at the structure, which DFT may not use (34 atoms): 11 s on 4 vCPUs (AMD EPYC).", "The learned potential PET-OMat, screening and relaxations of candidate slabs, 3 runs (at most 128 atoms): from 84 s (1 face) to 5.0 min (12 faces) on 16 vCPUs, summing to 8.1 min.", "r²SCAN relaxation in a fixed cell (68 atoms, 3 k-points, cell with vacuum, 6 steps): 4 s on one H100 GPU.", "r²SCAN single point, 2 runs: 27 s (34 atoms, 32 k-points) and 82 s (68 atoms, 8 k-points, cell with vacuum) on 4 vCPUs.", "r²SCAN relaxation in a fixed cell, 5 runs (cell with vacuum): from 61 s (102 atoms, 3 k-points, 7 steps) to 2.7 min (102 atoms, 6 k-points, 10 steps) on 16 vCPUs (Intel Xeon), summing to 7.9 min.", "r²SCAN single point, 11 runs: from 15 s (34 atoms, 24 k-points) to 8.0 min (102 atoms, 45 k-points, cell with vacuum) on 16 vCPUs (Intel Xeon), summing to 20 min.", "r²SCAN single point with band energies, 3 runs (cell with vacuum): from 2.5 min (102 atoms, 8 k-points, bands at 17 k-points) to 4.8 min (136 atoms, 6 k-points, bands at 14 k-points) on 16 vCPUs (Intel Xeon), summing to 12 min.", "r²SCAN single point with band energies, 2 runs (34 atoms, 12 k-points, bands at 1 k-point): 28 to 30 s each on 4 vCPUs (Intel Xeon).", "HSE06 single point with band energies (34 atoms, 12 k-points, bands at 6 k-points): 30 s on 32 vCPUs (AMD EPYC).", "HSE06 single point (68 atoms, 2 k-points, cell with vacuum): 78 s on 16 vCPUs (Intel Xeon).", "Together these used 14 vCPU-hours and 4 s of an H100.", "These runs were for 4 cuts of its faces together."]}}